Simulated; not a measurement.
{"formula": "Sr2MnHfS5", "space_group": "Cmc2_1", "property": "infrared spectrum", "method": {"name": "r²SCAN, from the harmonic vibrations at Γ and the Born charges, with those charges from Berry phases, and with the electronic permittivity in PBEsol+U (U = 3.9 eV on Mn)", "program": "dft", "known_error": "In our tests of r²SCAN on 200 measured infrared and Raman lines of 41 crystals, half of the frequencies were within 1.6% and nine in ten within 7%, soft ones worst, but no intensity was compared with a measurement; none of those tests was on a magnet."}, "notes": ["By symmetry, the optical modes are 9A2, seen in Raman spectra alone; and 17A1 + 8B1 + 17B2, seen in both Raman and infrared spectra.", "Only a few kinds of bond are examined in naming a mode's motion, so it may also stretch others.", "The magnetic order has less symmetry than the atoms, and the modes are averaged over its domains, so any splitting that it causes is left out.", "The lines are at their harmonic, transverse frequencies. Stability away from Γ wasn't calculated. Intensities are areas, averaged over directions and for a mole of the formula as it's written. A relative one has the largest as 100, and is null where symmetry forbids the line. Brackets give the direction of the field that is absorbed. Only the main shares of the kinetic energy are given.", "The values leave out spin–orbit coupling.", "The remaining notes are on the crystal's structure and ground state.", "r²SCAN can choose the wrong magnetic order, or give one to a crystal that really has none."], "caution": "Some of these results are doubtful; see the notes after them.", "values": {"infrared_active_lines": 42, "strongest_line_cm-1": 142, "its_intensity_km_per_mol": 886, "total_intensity_km_per_mol": 3893, "highest_polar_longitudinal_frequency_cm-1": 360, "lines": [{"frequency_cm-1": 39, "symmetry": "A2", "relative_intensity": null, "raman_active": true, "kinetic_energy": "Hf 83%"}, {"frequency_cm-1": 41, "symmetry": "A1 (∥ c)", "relative_intensity": 3, "raman_active": true, "kinetic_energy": "Hf 40%, Sr 28%, S 25%"}, {"frequency_cm-1": 54, "symmetry": "B1 (∥ a)", "relative_intensity": 13, "raman_active": true, "kinetic_energy": "Hf 62%, Sr 29%"}, {"frequency_cm-1": 59, "symmetry": "B2 (∥ b)", "relative_intensity": 1, "raman_active": true, "kinetic_energy": "Sr 88%"}, {"frequency_cm-1": 66, "symmetry": "A1 (∥ c)", "relative_intensity": 0, "raman_active": true, "kinetic_energy": "Sr 45%, Hf 23%, Mn 19%"}, {"frequency_cm-1": 68, "symmetry": "A2", "relative_intensity": null, "raman_active": true, "kinetic_energy": "Sr 76%, S 17%"}, {"frequency_cm-1": 70, "symmetry": "A1 (∥ c)", "relative_intensity": 0, "raman_active": true, "kinetic_energy": "Sr 57%, Mn 22%, S 17%"}, {"frequency_cm-1": 73, "symmetry": "B2 (∥ b)", "relative_intensity": 0, "raman_active": true, "kinetic_energy": "Hf 70%, S 20%"}, {"frequency_cm-1": 86, "symmetry": "A2", "relative_intensity": null, "raman_active": true, "kinetic_energy": "Mn 44%, S 28%, Sr 21%"}, {"frequency_cm-1": 89, "symmetry": "A1 (∥ c)", "relative_intensity": 12, "raman_active": true, "kinetic_energy": "Sr 45%, S 28%, Mn 16%"}, {"frequency_cm-1": 90, "symmetry": "B1 (∥ a)", "relative_intensity": 19, "raman_active": true, "kinetic_energy": "Mn 46%, S 28%, Sr 21%"}, {"frequency_cm-1": 94, "symmetry": "B2 (∥ b)", "relative_intensity": 2, "raman_active": true, "kinetic_energy": "Mn 57%, S 25%"}, {"frequency_cm-1": 95, "symmetry": "A2", "relative_intensity": null, "raman_active": true, "kinetic_energy": "Sr 71%, Mn 16%"}, {"frequency_cm-1": 104, "symmetry": "B2 (∥ b)", "relative_intensity": 3, "raman_active": true, "kinetic_energy": "Sr 51%, Mn 25%, S 16%"}, {"frequency_cm-1": 105, "symmetry": "B1 (∥ a)", "relative_intensity": 0, "raman_active": true, "kinetic_energy": "Sr 96%"}, {"frequency_cm-1": 107, "symmetry": "B2 (∥ b)", "relative_intensity": 0, "raman_active": true, "kinetic_energy": "Sr 32%, Mn 25%, S 23%"}, {"frequency_cm-1": 113, "symmetry": "A1 (∥ c)", "relative_intensity": 1, "raman_active": true, "kinetic_energy": "Sr 38%, S 23%, Hf 22%"}, {"frequency_cm-1": 116, "symmetry": "B2 (∥ b)", "relative_intensity": 0, "raman_active": true, "kinetic_energy": "Sr 88%"}, {"frequency_cm-1": 127, "symmetry": "A1 (∥ c)", "relative_intensity": 2, "raman_active": true, "kinetic_energy": "Mn 41%, Sr 36%"}, {"frequency_cm-1": 142, "symmetry": "B1 (∥ a)", "relative_intensity": 100, "raman_active": true, "kinetic_energy": "S 83%", "motion": "stretches Hf–S"}, {"frequency_cm-1": 149, "symmetry": "A1 (∥ c)", "relative_intensity": 0, "raman_active": true, "kinetic_energy": "Sr 85%"}, {"frequency_cm-1": 157, "symmetry": "A2", "relative_intensity": null, "raman_active": true, "kinetic_energy": "S 84%", "motion": "stretches Hf–S"}, {"frequency_cm-1": 162, "symmetry": "B2 (∥ b)", "relative_intensity": 0, "raman_active": true, "kinetic_energy": "Sr 65%, S 15%"}, {"frequency_cm-1": 189, "symmetry": "A1 (∥ c)", "relative_intensity": 14, "raman_active": true, "kinetic_energy": "S 82%"}, {"frequency_cm-1": 192, "symmetry": "B2 (∥ b)", "relative_intensity": 20, "raman_active": true, "kinetic_energy": "S 83%"}, {"frequency_cm-1": 193, "symmetry": "B1 (∥ a)", "relative_intensity": 1, "raman_active": true, "kinetic_energy": "S 98%"}, {"frequency_cm-1": 197, "symmetry": "A2", "relative_intensity": null, "raman_active": true, "kinetic_energy": "S 93%"}, {"frequency_cm-1": 207, "symmetry": "A1 (∥ c)", "relative_intensity": 12, "raman_active": true, "kinetic_energy": "S 72%, Hf 22%", "motion": "stretches Hf–S"}, {"frequency_cm-1": 211, "symmetry": "A1 (∥ c)", "relative_intensity": 19, "raman_active": true, "kinetic_energy": "S 79%"}, {"frequency_cm-1": 212, "symmetry": "A2", "relative_intensity": null, "raman_active": true, "kinetic_energy": "S 88%"}, {"frequency_cm-1": 215, "symmetry": "B1 (∥ a)", "relative_intensity": 32, "raman_active": true, "kinetic_energy": "S 82%, Sr 18%"}, {"frequency_cm-1": 218, "symmetry": "B2 (∥ b)", "relative_intensity": 60, "raman_active": true, "kinetic_energy": "S 81%"}, {"frequency_cm-1": 221, "symmetry": "A2", "relative_intensity": null, "raman_active": true, "kinetic_energy": "S 96%", "motion": "stretches Hf–S"}, {"frequency_cm-1": 222, "symmetry": "B2 (∥ b)", "relative_intensity": 49, "raman_active": true, "kinetic_energy": "S 81%"}, {"frequency_cm-1": 228, "symmetry": "B1 (∥ a)", "relative_intensity": 2, "raman_active": true, "kinetic_energy": "S 100%", "motion": "stretches Hf–S"}, {"frequency_cm-1": 237, "symmetry": "A1 (∥ c)", "relative_intensity": 7, "raman_active": true, "kinetic_energy": "S 82%"}, {"frequency_cm-1": 241, "symmetry": "B2 (∥ b)", "relative_intensity": 4, "raman_active": true, "kinetic_energy": "S 96%"}, {"frequency_cm-1": 247, "symmetry": "B2 (∥ b)", "relative_intensity": 1, "raman_active": true, "kinetic_energy": "S 90%"}, {"frequency_cm-1": 255, "symmetry": "A1 (∥ c)", "relative_intensity": 12, "raman_active": true, "kinetic_energy": "S 84%"}, {"frequency_cm-1": 270, "symmetry": "A1 (∥ c)", "relative_intensity": 0, "raman_active": true, "kinetic_energy": "S 95%"}, {"frequency_cm-1": 273, "symmetry": "B2 (∥ b)", "relative_intensity": 10, "raman_active": true, "kinetic_energy": "S 94%"}, {"frequency_cm-1": 278, "symmetry": "A1 (∥ c)", "relative_intensity": 2, "raman_active": true, "kinetic_energy": "S 92%"}, {"frequency_cm-1": 290, "symmetry": "B2 (∥ b)", "relative_intensity": 0, "raman_active": true, "kinetic_energy": "S 83%", "motion": "stretches Hf–S and Mn–S"}, {"frequency_cm-1": 294, "symmetry": "A1 (∥ c)", "relative_intensity": 0, "raman_active": true, "kinetic_energy": "S 94%", "motion": "stretches Hf–S"}, {"frequency_cm-1": 296, "symmetry": "B2 (∥ b)", "relative_intensity": 1, "raman_active": true, "kinetic_energy": "S 90%", "motion": "stretches Hf–S"}, {"frequency_cm-1": 321, "symmetry": "A2", "relative_intensity": null, "raman_active": true, "kinetic_energy": "S 72%, Mn 28%", "motion": "stretches Mn–S"}, {"frequency_cm-1": 321, "symmetry": "B1 (∥ a)", "relative_intensity": 13, "raman_active": true, "kinetic_energy": "S 72%, Mn 28%", "motion": "stretches Mn–S"}, {"frequency_cm-1": 324, "symmetry": "B2 (∥ b)", "relative_intensity": 3, "raman_active": true, "kinetic_energy": "S 98%", "motion": "stretches Hf–S"}, {"frequency_cm-1": 326, "symmetry": "A1 (∥ c)", "relative_intensity": 3, "raman_active": true, "kinetic_energy": "S 96%", "motion": "stretches Hf–S"}, {"frequency_cm-1": 335, "symmetry": "A1 (∥ c)", "relative_intensity": 14, "raman_active": true, "kinetic_energy": "S 64%, Mn 36%", "motion": "stretches Mn–S"}, {"frequency_cm-1": 358, "symmetry": "B2 (∥ b)", "relative_intensity": 1, "raman_active": true, "kinetic_energy": "S 62%, Mn 37%", "motion": "stretches Mn–S"}]}, "structure": {"cell": {"a": 3.903, "b": 17.074, "c": 12.56}, "sites": [["Sr", "4a", 0, 0.1006, 0], ["Sr", "4a", 0, 0.1276, 0.3618], ["Mn", "4a", 0, 0.4412, 0.2281], ["Hf", "4a", 0, 0.2136, 0.6496], ["S", "4a", 0, 0.0641, 0.6208], ["S", "4a", 0, 0.2787, 0.0122], ["S", "4a", 0, 0.302, 0.286], ["S", "4a", 0, 0.3579, 0.6728], ["S", "4a", 0, 0.5009, 0.3945]], "relaxed_in": "r²SCAN", "starting_structure": "a calculated one from the Alexandria database"}, "ground_state": {"method": "r²SCAN", "program": "dft", "energy_above_hull_meV_per_atom": 24, "magnetic_order": "antiferromagnetic"}, "notes_on_the_results": {"notes": ["HSE06 gave no electronic permittivity. One of its runs stopped before its end. So PBEsol stood in for HSE06, with a U of 3.9 eV on Mn. In our tests PBEsol+U's value was 8 to 34% above HSE06's in seven magnets, and 81% in one with a narrow gap, so it doesn't compare well with another crystal's in HSE06.", "The Born charges, as means over directions and each element's atoms, are 2.63 for Sr, 1.67 for Mn, 4.94 for Hf and −2.38 for S. A line's dipole needn't follow from the mean Born charges, since their principal values run from 2.31 to 3.31 for Sr, from 1.28 to 2.05 for Mn, from 2.92 to 6.82 for Hf and from −3.90 to −1.36 for S.", "The remaining notes are on the crystal's structure and ground state.", "Without a U, the gap in r²SCAN of a compound with moments on an open d shell can be several times too narrow."]}, "run_times": {"this_property": ["r²SCAN finite-difference Γ-point phonons with their ground state (36 atoms, 36 k-points, spin-polarised): 2.5 h on 16 vCPUs (Intel Xeon).", "r²SCAN single point with Berry-phase polarisation, 55 runs (36 atoms, 75 k-points, spin-polarised): 91 s to 6.2 min each on 16 vCPUs, summing to 3.1 h.", "HSE06 single point (36 atoms, 12 k-points, spin-polarised): 2.5 min on 16 vCPUs (AMD EPYC).", "HSE06 DFPT permittivity and Born charges with their ground state, unfinished (36 atoms, 12 k-points, spin-polarised): 10 h on 32 vCPUs (Intel Xeon).", "PBEsol+U single point (36 atoms, 12 k-points, spin-polarised): 64 s on 4 vCPUs (AMD EPYC).", "PBEsol+U single point (36 atoms, 48 k-points, spin-polarised): 87 s on 16 vCPUs (Intel Xeon).", "PBEsol+U single point with band energies, 2 runs (36 atoms, 48 k-points, spin-polarised): 1.9 min (bands at 21 k-points) and 3.2 min (bands at 63 k-points) on 16 vCPUs (Intel Xeon).", "PBEsol+U DFPT permittivity and Born charges with their ground state (36 atoms, 36 k-points, further k-points of its own for the field's response, spin-polarised): 9.5 min on 16 vCPUs (Intel Xeon).", "Together these used 414 vCPU-hours."]}}